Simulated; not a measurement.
{"formula": "Sr3WN4", "space_group": "Pmn2_1", "property": "point defect", "of": {"defect": "N vacancy", "site": ["N", "2a", 0, 0.8161, 0.142]}, "method": {"name": "HSE06 supercell at one k-point, with the atoms held where r²SCAN left them after a search in PBEsol, and corrected for its size", "program": "VASP 6.6.1, with our DFT code for the band gap and the permittivities, and pydefect 0.10.1 for the correction", "known_error": "Seven anion vacancies' levels were 0.5 eV from measured ones on average."}, "notes": ["VASP then ran HSE06 on three of the defect's structures and on the perfect cell, with the atoms held. Those are the states that were stable in r²SCAN or might become so, and the hybrid hasn't tested any other charge. The valence-band top is the perfect cell's highest level, moved by r²SCAN's step from its k-point to the true top, and the gap of 3.1 eV is HSE06's by our DFT code. These values leave out spin–orbit coupling, which hardly changes the ground state's gap.", "The remaining notes are on the crystal's structure and ground state.", "The gap in r²SCAN is typically 20 to 30% too narrow, by our tests."], "caution": "Some of these results are doubtful; see the notes after them.", "values": {"host_band_gap_eV": 3.13, "stable_charges": [1, 0], "further_charges_may_be_stable": true, "transition_levels": [{"charges": "+1/0", "above_valence_band_eV": 2.5, "below_conduction_band_eV": 0.63}]}, "structure": {"cell": {"a": 7.922, "b": 6.885, "c": 5.69}, "sites": [["Sr", "2a", 0, 0.1437, 0], ["Sr", "4b", 0.2433, 0.3255, 0.4989], ["W", "2a", 0, 0.821, 0.4662], ["N", "2a", 0, 0.0878, 0.5459], ["N", "2a", 0, 0.8161, 0.142], ["N", "4b", 0.2023, 0.692, 0.5525]], "relaxed_in": "r²SCAN", "starting_structure": "a calculated one from the Open Quantum Materials Database"}, "ground_state": {"method": "r²SCAN", "program": "our DFT code", "energy_above_hull_meV_per_atom": 49, "magnetic_order": "none"}, "notes_on_the_results": {"notes": ["Charges from +3 to −1 were calculated, in a supercell of 64 atoms whose images lie 11.4 Å apart. There, at one mean-value k-point, away from Γ, VASP relaxed ten defect structures with PBEsol, and then, with r²SCAN, the best at each charge that the defect held. A relaxation stops, often at its first step in the second functional, once it is predicted to gain under 4 meV more in the first or 8 meV in the second, and that gain is counted. One that runs out of steps may have up to 50 meV left. The size correction (after Kumagai and Oba) uses a static permittivity of 8.9 to 11.7 by axis. Of three sites it is on the one that is lowest at a charge of +3, by 0.29 and 0.38 eV in PBEsol. Its other charges were started only there, and on another site its levels may differ.", "As the Fermi level rises through the gap, the defect's charge goes from +1 to 0. (+1/0) lies 2.50 eV above the valence-band top and 0.63 eV below the conduction-band bottom. No negative state was found to be stable in the gap (but no starting structure put a second electron into the first one's distortion).", "Counting from the valence-band top, the study from r²SCAN's energies, in the same gap, has (+1/0) at 2.29 eV. That study's energy at a charge of 0 isn't plain r²SCAN's, whose self-interaction tends to spread a carrier. The trapped electron's energy is taken from its orbital, as calculated in the same structure without that carrier. Not all of that study's levels are settled.", "At a charge of +1, its nearest W (at first 1.85 Å away) moves about 0.15 Å outwards. At a charge of 0, with one unpaired electron and 52% of the atoms' spin on one W and three Sr, its nearest W (at first 1.85 Å away) moves about 0.15 Å outwards.", "With self-interaction taken out, the study in r²SCAN traps an electron 0.84 eV from the conduction-band bottom, at a charge of 0. Methods can differ by half an eV or more on such a carrier, even on one structure.", "HSE06 often makes so wide a gap too narrow, by a few tenths of an eV or, in the widest, by over 2 eV, so levels may lie further from one edge or both than is given, and one just inside the true gap may be missed.", "The remaining notes are on the crystal's structure and ground state.", "The crystal lies 49 meV per atom above another structure of this formula, one built by analogy with a form of Sr₃MoN₄, in space group C2/c."]}, "run_times": {"this_property": ["Our DFT code, r²SCAN single point (16 atoms, 36 k-points): 10 s on 4 vCPUs (AMD EPYC).", "Our DFT code, HSE06 single point with band energies (16 atoms, 36 k-points, bands at 1 k-point): 65 s on 16 vCPUs (AMD EPYC).", "Our DFT code, r²SCAN single point with band energies (16 atoms, 90 k-points, bands at 4 k-points): 20 s on 4 vCPUs (AMD EPYC).", "Our DFT code, r²SCAN DFPT Γ-point phonons, permittivity and Born charges with their ground state (16 atoms, 48 k-points, further k-points of its own for the field's response): 57 s on 16 vCPUs (AMD EPYC).", "pydefect, finite-size charge corrections, 16 runs: 2 to 7 s each on 4 vCPUs, summing to 50 s.", "Its runs, timed or not, include those on the perfect crystal, and the semilocal search for the defect's structures."]}}